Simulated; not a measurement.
{"formula": "NiCo4VS8", "space_group": "R3m", "property": "vacancy", "of": {"defect": "Ni vacancy", "charge": 0}, "method": {"name": "r²SCAN supercell, relaxed in a fixed cell", "program": "dft", "known_error": "In 25 pure metals the vacancy's energy was 0.3 eV from the measured one on average and up to 1.1 eV off, and five vacancies other than O's in compounds with a gap were 0.2 to 1.1 eV too low; no alloy or metallic compound was checked, and of magnetic compounds only two oxides, whose O vacancies were 0.3 and 0.9 eV too high."}, "notes": ["It is in an antiferromagnetic supercell of 112 atoms that repeats every 13.1 Å.", "In the compound the chemical potential of Ni is at most its element's, and wherever it is lower, the vacancy costs less by as much.", "Only the neutral defect was calculated, though in a crystal with a gap a charged one may cost less.", "The remaining notes are on the crystal's structure and ground state.", "r²SCAN's large moments can open a gap in a chalcogenide or pnictide of Fe, Co or Ni that is really a metal, as FeSe is, though a real gap may also be over twice as wide.", "r²SCAN can choose the wrong magnetic order, or give one to a crystal that really has none."], "caution": "The crystal's structure or ground state is in some doubt; see the notes after the results.", "values": {"formation_energy_with_its_atom_put_in_its_element_eV": 0.82, "the_same_with_no_atom_moved_eV": 0.87, "element_as": "ferromagnetic fcc Ni (space group Fm-3m)", "change_of_net_moment_muB": 0.0}, "structure": {"cell": {"a": 6.792, "c": 15.789}, "sites": [["Ni", "3a", 0, 0, 0], ["Co", "3a", 0, 0, 0.2437], ["Co", "9b", 0.1697, 0.8303, 0.4551], ["V", "3a", 0, 0, 0.6521], ["S", "3a", 0, 0, 0.3834], ["S", "3a", 0, 0, 0.864], ["S", "9b", 0.1661, 0.8339, 0.7149], ["S", "9b", 0.1839, 0.8161, 0.2041]], "relaxed_in": "r²SCAN", "starting_structure": "a calculated one from the Alexandria database"}, "ground_state": {"method": "r²SCAN", "program": "dft", "energy_above_hull_meV_per_atom": 29, "magnetic_order": "antiferromagnetic", "kind_of_order_is_decided_in_this_method": false}, "notes_on_the_results": {"notes": ["Relaxing moves the nearest atoms: 4 S by 0.01 Å inwards on average.", "The crystal's gap in r²SCAN is 0.15 eV, and the vacancy leaves no level deep in it, and no free electrons or holes.", "A learned potential (PET-OMat) gave DFT its first guess, and found no other low minimum by pushing the atoms around this vacancy. Four further starting structures for DFT had a new bond between two of the vacancy's anions. Those gave no clearly lower form.", "The remaining notes are on the crystal's structure and ground state.", "The magnetic order is undecided, since the states that were compared may fill their orbitals differently."]}, "run_times": {"this_property": ["The learned potential PET-OMat, relaxations of a supercell with a vacancy (111 atoms, 1 defect position): 38 s on 16 vCPUs (Intel Xeon).", "r²SCAN relaxation in a fixed cell, 6 runs (6 k-points, spin-polarised): from 2.0 min (111 atoms, 4 steps) to 5.2 min (111 atoms, 8 steps) on 16 vCPUs (AMD EPYC), summing to 20 min.", "r²SCAN single point, 9 runs (spin-polarised): from 47 s (28 atoms, 108 k-points) to 4.7 min (111 atoms, 3×3×3 k-mesh) on 16 vCPUs, summing to 17 min.", "Together these used 10 vCPU-hours.", "Its runs, timed or not, include those on the perfect crystal, but not any shared ones behind its element's energy."]}}